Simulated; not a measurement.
{"material": "amorphous SiO₂/largely crystalline HfO₂ with an oxide layer of B, at 3.6×10¹⁴ cations/cm²", "family": "thinner and thicker dipole layers between amorphous silica and largely crystalline hafnia", "design": {"dopant": "B", "codopant": null, "share": 50, "cations": 4}, "added_cations_1e14_per_cm2": {"B": 3.63}, "method": "Learned potentials made this structure. NEP89 quenched the two films, and PET-MAD relaxed them, and then, with every mass set to 25 u, melted the middle of the stack at 5000 K, held it at 3200 K for 4.5 ps, cooled it to 1400 K in 9 ps and then to 100 K, and relaxed it. r²SCAN at 500 eV (PAW, Γ point, dipole correction) then relaxed it for up to 12 steps, towards 0.12 eV/Å. Atoms tagged 0 stayed where the potentials put them, and those tagged 2 moved as one body. The undoped stacks' and crystalline oxides' values were calculated beforehand in the DFT code, with the same PAW files. A threshold shift is the vacuum step of a blank, which is the same stack with a layer of HfO₂, less this stack's. The blank's layer has as many cations as this one. What HSE06 adds to the blank is taken from a blank with eight. No cell was tested for whether bonds still join the silica to the hafnia.", "check_against_measurements": "At this dose the method failed its check. With La, Al and Y, mean shifts from the blank were 0.165 V off, where predicting no shift gives 0.166, though the three came out in the measured order. From the stack with no layer, which wasn't the check's zero, they were 0.05 V off. The measured values were interpolated or scaled from other doses, and the other elements and quantities are unchecked at this one. No measured shift was compared for B.", "limits": "There is no silicon channel, gate metal or fixed charge, and the layer was put at the interface by hand. The potentials have no explicit long-range electrostatics. PET-MAD's energies favour large dipoles more than r²SCAN's do, so it probably exaggerates differences between layers. The slab's free faces can set its gap. The melt's height is fixed by an assumed volume for each oxide, which the added thickness mostly repeats.", "note": "This is one small glass. Its step scatters from glass to glass by 0.6 to 1.2 V, depending on the layer, so only the mean of many is a prediction. A state's shares are as the DFT code divides it among the atoms, and another division would give other shares.", "zero_of_the_shifts": "The blank only adds HfO₂ to HfO₂, which should shift nothing, yet its vacuum step lies 0.21 ± 0.05 V from that of the stack with no layer, for an unknown cause. So the zero of these shifts is unsure by about that much, and those from the blank were mostly more negative than the measured ones. This layer's mean shift is negative from the blank and positive from the stack with no layer, so the calculation doesn't show which way it moves a threshold.", "threshold_shift_of_all_cells_V": {"mean": -0.098, "standard_error": 0.08, "cells": 127, "mean_from_the_stack_with_no_layer": 0.111}, "r2SCAN": {"vacuum_step_hafnia_less_silica_eV": -0.6, "slab_gap_eV": 4.147, "highest_filled_state_shares": {"O": 0.95, "Si": 0.0, "Hf": 0.05, "B": 0.0}, "lowest_empty_state_shares": {"O": 0.39, "Si": 0.0, "Hf": 0.59, "B": 0.01}, "threshold_shift_V": -0.622, "largest_force_left_eV_per_angstrom": 1.074, "dopants": {"B": {"effective_coordination_number": 2.75, "oxygen_bond_angstrom": 1.348, "share_of_its_oxygens_on_Si": 0.3, "share_of_its_oxygens_on_Hf": 0.6}}, "Si_O_Si_bridges": 45, "oxygens_on_one_Si": 6, "O_O_bonds": 0}, "structure_from_the_learned_potentials": {"cell_angstrom": [10.5, 10.5, 28.0], "elements": "O O Si O Si O Si O O O O Si O Si O O Si O O O O O O Si O O O O Si O O O Si Si Si O O Si O O Si O Si O O Si Si O O Si O Si Si O Si Si O O O O O O O O O O O Si O O Si Si Hf O O Hf O Hf Hf O O O O O O Hf O Hf O O O O O Hf Hf O Hf Hf O O Hf Hf O O Hf Hf Hf O O Hf O Hf O O O O O O Hf Hf O O O Hf O Hf O O O O O O O O O O O O Hf O O O Hf Hf B O B O O B O O O B", "tags": "1110001100010010101011111100111101111010010011000101000010111001101101012222221122122222112122221221112112112121112222121212112111211111211211211111111111", "positions_angstrom": [[6.939, 2.849, 10.647], [3.5, 6.367, 9.625], [0.439, 6.221, 10.892], [10.055, 2.446, 9.172], [4.059, 4.326, 6.222], [10.076, 6.903, 8.014], [2.923, 6.54, 12.672], [8.194, 1.77, 12.641], [9.13, 8.247, 6.135], [6.52, 6.773, 7.977], [8.006, 0.011, 6.067], [3.936, 7.846, 10.188], [5.602, 4.932, 6.156], [1.937, 6.441, 5.914], [1.043, 7.447, 9.987], [5.473, 0.71, 6.804], [5.323, 4.896, 13.77], [7.048, 4.171, 8.209], [7.226, 7.367, 12.339], [9.766, 10.467, 7.92], [9.04, 0.482, 10.482], [5.531, 8.0, 10.044], [3.311, 9.197, 9.473], [3.136, 0.351, 9.514], [4.928, 4.254, 9.893], [9.569, 6.552, 11.668], [3.003, 5.303, 5.376], [2.064, 6.485, 7.539], [9.259, 0.633, 12.103], [6.368, 3.906, 12.993], [2.201, 3.857, 9.608], [4.012, 5.355, 12.883], [3.913, 1.186, 6.648], [8.051, 6.717, 11.143], [6.557, 4.174, 9.792], [3.666, 10.224, 13.091], [1.603, 5.905, 11.966], [9.46, 9.825, 6.43], [7.307, 5.4, 10.566], [7.665, 1.368, 8.262], [1.809, 9.397, 6.171], [8.11, 7.788, 9.922], [6.841, 5.403, 7.153], [6.835, 9.361, 8.18], [9.106, 9.759, 12.983], [0.597, 3.536, 9.874], [6.793, 7.977, 9.036], [0.389, 10.054, 5.646], [3.007, 0.001, 5.939], [4.15, 0.968, 12.176], [3.948, 2.685, 5.93], [3.518, 4.769, 9.261], [1.074, 7.456, 8.374], [0.328, 6.162, 5.609], [9.141, 1.09, 8.936], [9.542, 6.713, 6.487], [2.88, 1.993, 12.373], [3.537, 4.511, 7.702], [4.323, 0.746, 10.563], [5.59, 1.503, 12.644], [10.477, 5.019, 9.89], [3.166, 1.264, 8.094], [1.465, 8.93, 7.734], [0.674, 3.055, 11.402], [3.544, 7.741, 11.759], [2.218, 7.992, 5.409], [1.912, 8.427, 16.437], [6.792, 2.517, 12.24], [8.254, 5.712, 6.374], [1.764, 0.819, 10.283], [6.946, 0.243, 7.31], [1.46, 1.677, 11.664], [9.824, 8.77, 22.187], [2.82, 2.273, 20.618], [8.069, 4.677, 22.614], [8.073, 0.862, 21.098], [9.819, 2.275, 20.615], [4.571, 0.862, 21.102], [4.647, 5.149, 16.996], [4.851, 4.327, 15.184], [2.821, 7.52, 20.602], [1.072, 9.914, 22.619], [9.814, 9.171, 16.937], [8.075, 9.919, 22.619], [9.823, 4.993, 20.799], [6.323, 8.771, 22.191], [6.321, 10.247, 20.809], [1.074, 6.108, 21.082], [10.186, 4.076, 17.686], [0.748, 9.452, 14.275], [4.569, 9.918, 22.624], [0.914, 1.177, 18.831], [9.827, 7.521, 20.599], [2.823, 3.526, 22.2], [6.322, 3.529, 22.195], [8.07, 2.233, 22.571], [4.597, 10.402, 17.234], [9.821, 3.527, 22.197], [9.824, 10.247, 20.803], [4.669, 9.082, 15.434], [2.777, 9.368, 14.617], [8.516, 5.099, 17.3], [4.574, 2.231, 22.575], [2.797, 0.282, 16.286], [6.339, 7.564, 18.457], [1.072, 0.862, 21.097], [9.758, 2.388, 18.491], [4.799, 3.531, 18.015], [1.072, 7.472, 22.557], [9.936, 7.776, 18.547], [1.073, 4.671, 22.615], [0.64, 7.217, 15.353], [7.783, 3.451, 18.152], [4.609, 6.332, 18.92], [6.322, 4.994, 20.794], [8.075, 7.478, 22.553], [6.318, 2.273, 20.614], [2.824, 4.991, 20.801], [2.707, 7.432, 18.388], [8.073, 6.111, 21.08], [2.933, 6.103, 16.902], [4.574, 4.675, 22.615], [8.21, 6.332, 18.928], [2.822, 8.769, 22.189], [1.024, 6.458, 18.984], [8.125, 10.301, 17.349], [1.068, 2.228, 22.572], [6.486, 6.082, 17.052], [9.64, 7.814, 14.223], [8.074, 1.042, 18.963], [6.324, 7.524, 20.601], [9.885, 6.619, 16.816], [1.163, 8.991, 18.75], [6.35, 0.956, 16.928], [6.638, 8.902, 16.631], [6.083, 6.297, 14.12], [4.576, 7.478, 22.553], [8.01, 8.844, 18.727], [6.176, 2.297, 18.539], [2.822, 10.246, 20.806], [8.65, 4.518, 15.22], [4.657, 0.903, 18.929], [4.573, 6.11, 21.08], [0.957, 10.367, 17.311], [9.82, 4.803, 14.842], [4.507, 8.713, 18.229], [9.974, 9.056, 13.784], [6.695, 8.538, 14.28], [0.474, 5.247, 14.588], [6.0, 8.778, 15.406], [9.707, 1.121, 16.889], [2.46, 7.334, 14.045], [0.321, 0.909, 12.492], [6.686, 7.372, 13.563]]}, "structure_after_r2SCAN": {"cell_angstrom": [10.5, 10.5, 28.0], "elements": "O O Si O Si O Si O O O O Si O Si O O Si O O O O O O Si O O O O Si O O O Si Si Si O O Si O O Si O Si O O Si Si O O Si O Si Si O Si Si O O O O O O O O O O O Si O O Si Si Hf O O Hf O Hf Hf O O O O O O Hf O Hf O O O O O Hf Hf O Hf Hf O O Hf Hf O O Hf Hf Hf O O Hf O Hf O O O O O O Hf Hf O O O Hf O Hf O O O O O O O O O O O O Hf O O O Hf Hf B O B O O B O O O B", "tags": "1110001100010010101011111100111101111010010011000101000010111001101101012222221122122222112122221221112112112121112222121212112111211111211211211111111111", "positions_angstrom": [[6.953, 2.792, 10.639], [3.522, 6.347, 9.604], [0.443, 6.196, 10.866], [10.055, 2.446, 9.172], [4.059, 4.326, 6.222], [10.076, 6.903, 8.014], [2.962, 6.468, 12.578], [8.121, 1.558, 12.632], [9.13, 8.247, 6.135], [6.52, 6.773, 7.977], [8.006, 0.011, 6.067], [3.939, 7.839, 10.155], [5.602, 4.932, 6.156], [1.937, 6.441, 5.914], [1.044, 7.44, 9.984], [5.473, 0.71, 6.804], [5.321, 4.82, 13.674], [7.048, 4.171, 8.209], [7.248, 7.326, 12.328], [9.766, 10.467, 7.92], [9.019, 0.406, 10.448], [5.532, 8.004, 10.037], [3.304, 9.183, 9.442], [3.118, 0.34, 9.509], [4.943, 4.217, 9.884], [9.577, 6.506, 11.65], [3.003, 5.303, 5.376], [2.064, 6.485, 7.539], [9.231, 0.466, 12.081], [6.403, 3.816, 12.972], [2.221, 3.829, 9.599], [4.074, 5.295, 12.703], [3.913, 1.186, 6.648], [8.061, 6.679, 11.129], [6.571, 4.133, 9.796], [3.662, 10.122, 13.09], [1.617, 5.842, 11.913], [9.46, 9.825, 6.43], [7.32, 5.356, 10.568], [7.665, 1.368, 8.262], [1.809, 9.397, 6.171], [8.109, 7.759, 9.915], [6.841, 5.403, 7.153], [6.835, 9.361, 8.18], [9.241, 9.539, 12.934], [0.617, 3.524, 9.869], [6.793, 7.977, 9.036], [0.389, 10.054, 5.646], [3.007, 0.001, 5.939], [4.102, 0.885, 12.199], [3.948, 2.685, 5.93], [3.536, 4.745, 9.264], [1.074, 7.456, 8.374], [0.328, 6.162, 5.609], [9.141, 1.09, 8.936], [9.542, 6.713, 6.487], [2.832, 1.908, 12.399], [3.537, 4.511, 7.702], [4.288, 0.71, 10.576], [5.53, 1.462, 12.642], [10.498, 5.006, 9.847], [3.166, 1.264, 8.094], [1.465, 8.93, 7.734], [0.702, 3.067, 11.399], [3.527, 7.723, 11.716], [2.218, 7.992, 5.409], [1.682, 8.202, 16.28], [6.774, 2.407, 12.224], [8.254, 5.712, 6.374], [1.74, 0.809, 10.26], [6.946, 0.243, 7.31], [1.424, 1.65, 11.656], [9.614, 8.476, 22.117], [2.61, 1.979, 20.548], [7.859, 4.383, 22.544], [7.862, 0.569, 21.029], [9.608, 1.981, 20.546], [4.361, 0.569, 21.032], [4.394, 4.909, 16.9], [4.707, 4.255, 15.04], [2.61, 7.227, 20.532], [0.862, 9.621, 22.549], [9.561, 8.948, 17.028], [7.865, 9.625, 22.55], [9.612, 4.7, 20.729], [6.112, 8.478, 22.121], [6.11, 9.954, 20.74], [0.863, 5.814, 21.012], [10.002, 3.811, 17.605], [0.81, 9.805, 14.227], [4.358, 9.624, 22.555], [0.683, 0.87, 18.75], [9.617, 7.227, 20.529], [2.612, 3.232, 22.13], [6.111, 3.236, 22.125], [7.859, 1.939, 22.501], [4.384, 10.154, 17.24], [9.61, 3.233, 22.128], [9.613, 9.954, 20.734], [4.561, 8.886, 15.427], [2.677, 9.238, 14.58], [8.337, 4.824, 17.205], [4.363, 1.937, 22.505], [2.638, 0.046, 16.295], [6.147, 7.27, 18.392], [0.862, 0.568, 21.028], [9.558, 2.115, 18.414], [4.623, 3.238, 17.809], [0.862, 7.178, 22.488], [9.728, 7.505, 18.474], [0.862, 4.377, 22.546], [0.876, 6.527, 15.397], [7.6, 3.21, 18.108], [4.351, 6.036, 18.807], [6.112, 4.7, 20.724], [7.864, 7.185, 22.483], [6.107, 1.98, 20.545], [2.613, 4.697, 20.732], [2.488, 7.186, 18.358], [7.862, 5.818, 21.01], [2.614, 5.869, 16.738], [4.363, 4.381, 22.546], [8.024, 6.054, 18.828], [2.611, 8.476, 22.12], [0.83, 6.183, 18.91], [7.912, 10.023, 17.35], [0.857, 1.934, 22.502], [6.259, 5.774, 16.995], [10.268, 7.708, 14.25], [7.863, 0.796, 18.914], [6.114, 7.23, 20.531], [9.762, 6.349, 16.705], [1.017, 8.705, 18.636], [6.133, 0.671, 16.889], [6.508, 8.563, 16.623], [6.093, 6.199, 14.069], [4.365, 7.184, 22.483], [7.776, 8.569, 18.744], [5.992, 2.043, 18.464], [2.612, 9.952, 20.736], [8.487, 4.11, 15.162], [4.468, 0.67, 18.902], [4.362, 5.816, 21.011], [0.724, 10.105, 17.191], [9.694, 4.253, 14.78], [4.305, 8.44, 18.191], [10.242, 9.034, 13.789], [6.606, 8.464, 14.249], [0.387, 4.614, 14.508], [5.882, 8.59, 15.393], [9.473, 0.881, 16.808], [2.507, 7.169, 13.991], [0.242, 0.915, 12.422], [6.662, 7.307, 13.53]]}, "run_times": ["melt and quench of 2 cells with the learned potential PET-MAD, 64 runs (154 atoms): 2,157 to 5,452 s each on 4 vCPUs (AMD EPYC, Intel Xeon).", "r²SCAN relaxation, 128 runs (154 atoms): 102 to 802 s each on 16 vCPUs (AMD EPYC, Intel Xeon).", "HSE06 single point, 4 runs (154 atoms): 323 to 417 s each on 16 vCPUs (AMD EPYC)."]}